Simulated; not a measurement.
{"formula": "Mg3Pd2Cu", "space_group": "Cmmm", "property": "electric field gradients and quadrupole couplings", "method": {"name": "r²SCAN", "program": "our DFT code", "known_error": "In our tests on 74 crystals, 83 quadrupole couplings of various elements lay typically 10% from the measured ones, and within 25% four times in five, though small ones can be far off."}, "notes": ["The gradients are for atoms at rest. Vzz is the tensor's principal value of largest size. A coupling is the size of eQVzz/h, for the isotope's tabulated quadrupole moment Q (Stone, IAEA, INDC(NDS)-0833, 2021). A site's number counts its element's sites in the structure's order.", "The gradient at Pd is what is left of large parts that cancel. In our repeats of gradients over 0.3 × 10²¹ V/m² that passed our other checks, our DFT code's and VASP's sizes differed by over a quarter at 3 of 36 sites of Pd and 12 of 55 of Pt."], "caution": "Some of these results are doubtful; see the notes after them.", "values": {"sites": {"Mg1": {"Vzz_1e21_V_per_m2": -0.62, "asymmetry": 0.66, "isotope": "25Mg", "quadrupole_coupling_size_MHz": 2.99, "highest_NQR_line_MHz": 0.836}, "Mg2": {"Vzz_1e21_V_per_m2": -0.37, "asymmetry": 0.02, "isotope": "25Mg", "quadrupole_coupling_size_MHz": 1.76, "highest_NQR_line_MHz": 0.527}, "Pd": {"Vzz_1e21_V_per_m2": -1.83, "asymmetry": 0.32, "isotope": "105Pd", "quadrupole_coupling_size_MHz": 29.2, "highest_NQR_line_MHz": 8.59}, "Cu": {"Vzz_1e21_V_per_m2": 0.74, "asymmetry": 0.25, "Vzz_axis": "along c", "isotope": "63Cu", "quadrupole_coupling_size_MHz": 3.93, "highest_NQR_line_MHz": 1.99}}}, "structure": {"cell": {"a": 4.488, "b": 13.476, "c": 3.094}, "sites": [["Mg", "2a", 0, 0, 0], ["Mg", "4i", 0, 0.3329, 0], ["Pd", "4j", 0, 0.1647, 0.5], ["Cu", "2c", 0.5, 0, 0.5]], "relaxed_in": "r²SCAN", "starting_structure": "a calculated one from the Alexandria database"}, "ground_state": {"method": "r²SCAN", "program": "our DFT code", "energy_above_hull_meV_per_atom": 25, "magnetic_order": "none"}, "notes_on_the_results": {"notes": ["At Cu, a coarser mesh of k-points changes the gradient by 20%.", "By Löwdin's projections, Cu's d orbitals hold 9.87 electrons, and dxy + dx²−y² − (dxz + dyz)/2 − dz² is 0.00, with z along the axis of Vzz. These counts move charge from anions to cations, so they compare only between sites with like neighbours, and to about 0.03 electron. A positive imbalance makes Vzz more positive, but uneven p orbitals, which aren't counted, often outweigh it.", "At Mg1, Mg2 and Pd, a coarser mesh of k-points may change the gradient by up to a quarter, or by 0.04 × 10²¹ V/m² where it is small."]}, "run_times": {"this_property": ["Our DFT code, r²SCAN single point with electric field gradients (6 atoms, 4,200 k-points): 16 s on 16 vCPUs (AMD EPYC).", "Our DFT code, r²SCAN single point with electric field gradients (6 atoms, 1,950 k-points): 41 s on 4 vCPUs (AMD EPYC).", "Our DFT code, r²SCAN single point (6 atoms, 936 k-points): 23 s on 4 vCPUs (AMD EPYC).", "Together these used 8.5 vCPU-minutes."]}}